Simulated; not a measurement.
{"formula": "K2WF7", "space_group": "C2/c", "property": "Bader charges", "method": {"name": "r²SCAN+U (U = 3 eV on W), with Bader's analysis of the density", "program": "our DFT code", "known_error": "In our tests on over 100 crystals, our DFT code's and VASP's mean charges of an element differed by 0.01 e in the median, and by about 0.3 e at most, in perchlorates, where our DFT code's match a calculation with all the electrons."}, "notes": ["A Bader charge is not an oxidation state: in a salt it's usually smaller, and in an alloy it also counts how the atoms share the space.", "Our own script averages the atoms' charges, and gives any maximum of the density on a bond between two like atoms of a non-metal or metalloid to those atoms.", "The values leave out spin–orbit coupling.", "The remaining notes are on the crystal's structure and ground state.", "The gap in r²SCAN+U may be too narrow, but a U on Mo or W can also open a gap in a crystal that is really a metal.", "The magnetic orders were compared without spin–orbit coupling, which is strong on W, and can change which is lowest.", "r²SCAN+U can choose the wrong magnetic order, or give one to a crystal that really has none.", "A U can give moments to a compound with one d electron that really has none, as it does the metal SrVO₃, and VO₂, whose ions really pair."], "caution": "The crystal's structure or ground state is in some doubt; see the notes after the results.", "structure": {"cell": {"a": 13.487, "b": 6.838, "c": 9.317, "beta": 129.99}, "sites": [["K", "8f", 0.1847, 0.0736, 0.2728], ["W", "4e", 0, 0.6113, 0.25], ["F", "4e", 0, 0.903, 0.25], ["F", "8f", 0.091, 0.355, 0.0155], ["F", "8f", 0.1159, 0.381, 0.3634], ["F", "8f", 0.1525, 0.318, 0.7828]], "relaxed_in": "r²SCAN+U (U = 3 eV on W)", "starting_structure": "a calculated one from the Alexandria database"}, "values": {"mean_charges_e": {"K": 0.92, "W": 3.19, "F": -0.72}, "mean_basin_volumes_Å3": {"K": 19.7, "W": 9.3, "F": 15.1}}, "ground_state": {"method": "r²SCAN+U", "program": "our DFT code", "energy_above_hull_meV_per_atom": 31, "magnetic_order": "ferromagnetic", "kind_of_order_is_decided_in_this_method": false}, "notes_on_the_results": {"notes": ["The basins leave out 6% of the cell, where the density is under 0.001 electrons per bohr³.", "The remaining notes are on the crystal's structure and ground state.", "The crystal lies 31 meV per atom above another structure of this formula, one built by analogy with a form of K₂NbF₇, in space group P2_1/c.", "The magnetic order is undecided, since the lowest states are too close to rank with confidence.", "The gap depends on the order: in r²SCAN+U and on the same k-points, another state, with opposed spins and no net moment, has a gap that is 0.11 eV wider."]}, "run_times": {"this_property": ["Our DFT code, r²SCAN+U single point with Bader charges (20 atoms, 135 k-points, spin-polarised): 69 s on 16 vCPUs (Intel Xeon)."]}}